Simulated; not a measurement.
{"formula": "YVO4", "space_group": "I4_1/a", "property": "point defect", "of": {"defect": "V on Y's site"}, "method": {"name": "r²SCAN supercell at one k-point, searched from several starting structures in PBEsol, relaxed in VASP, given its energies by single points in our DFT code, corrected for its size, and set against HSE06's band edges", "program": "VASP 6.6.1 for the supercells' structures, with our DFT code for their energies, our DFT code for the band edges and the permittivity, and pydefect 0.10.1 for the correction", "known_error": "This sort of defect wasn't checked systematically, but donors' levels deeper than 0.1 eV were 0.4 eV from measured ones on average, and anion vacancies' 0.6 eV; formation energies were 0.5 eV off for Schottky and Frenkel pairs, nearly all in halides, and a like calculation of neutral oxygen vacancies was 0.8 eV off. All those tests but the oxygen vacancies' had VASP's energies for the supercells, and not our DFT code's. The cells weren't relaxed again in our DFT code, which would usually change the energies only slightly. A capture's relaxation and emission peak are more sensitive to that."}, "notes": ["Charges from +2 to −4 were calculated, in a supercell of 60 atoms whose images lie 9.7 Å apart. There, at one mean-value k-point, away from Γ, VASP relaxed 36 defect structures with PBEsol, and then, with r²SCAN, the best at each charge that the defect held. A relaxation stops, often at its first step in the second functional, once it is predicted to gain under 4 meV more in the first or 8 meV in the second, and that gain is counted. One that runs out of steps may have up to 50 meV left. The size correction (after Kumagai and Oba) uses a static permittivity of 12.0 to 17.4 by axis.", "Where V has a partly filled d or f shell, its levels are less sure, since r²SCAN misplaces such a shell.", "Places off the site weren't searched at a charge of +2, and so small an ion may lie lower at one. Only the nearest neighbours are listed, so longer bonds may be left out. In such a compound of V, HSE06's gap may be too wide as well as too narrow, and the levels' depths err with it. The edges' error also passes into the formation energies of charged states, and of those with a shallow or localised carrier.", "The remaining notes are on the crystal's structure and ground state.", "A real form can lie above another if it is made at high pressure or temperature. DFT can also misrank two forms, as r²SCAN puts rutile above anatase, and hcp Co above bcc.", "In our tests on thirteen oxides of pentavalent V, the gap in r²SCAN was from 13% narrower than the measured one to 30% wider, and more often wider."], "caution": "Some of these results are doubtful; see the notes after them.", "values": {"host_band_gap_eV": 4.4, "stable_charges": [2, 1, 0, -1], "transition_levels": [{"charges": "+2/+1", "above_valence_band_eV": 1.92, "below_conduction_band_eV": 2.48}, {"charges": "+1/0", "above_valence_band_eV": 2.28, "below_conduction_band_eV": 2.12}, {"charges": "0/-1", "above_valence_band_eV": 3.14, "below_conduction_band_eV": 1.26}], "formation_energy_with_fermi_level_at_valence_band_top_eV": {"+2": -2.5, "+1": -0.58, "0": 1.7, "-1": 4.84}, "formation_energy_with_fermi_level_in_mid_gap_eV": 1.62, "growth_for_these_energies": {"favours_the_defect": "most", "chemical_potentials_from_elements_at_0_K_eV": {"V": -3.98, "Y": -7.85}, "in_equilibrium_with": ["solid V₉O₁₇", "solid V₆O₁₃ from the Materials Project"]}, "opposite_growth": {"chemical_potentials_from_elements_at_0_K_eV": {"V": -7.19, "Y": -8.03}, "in_equilibrium_with": ["O₂ gas at 1000 K and 1 bar", "solid Y₂O₃ from the Materials Project"], "adds_to_formation_energy_eV": 3.03}, "unpaired_electrons": {"+2": 0, "+1": 1, "0": 2, "-1": 3}, "capture_of_a_carrier": {"charge_before": 0, "captures": "hole", "zero_phonon_line_eV": 2.28, "relaxation_energy_eV": 1.08, "mean_phonon_energy_meV": 52, "huang_rhys_factor": null, "classical_barrier_to_nonradiative_capture_eV": 0.33, "emission_peak_if_radiative_eV": 1.2, "emission_width_at_300_K_eV": 0.64}}, "structure": {"origin_choice": 2, "cell": {"a": 5.028, "c": 11.203}, "sites": [["Y", "4a", 0, 0.25, 0.125], ["V", "4b", 0, 0.25, 0.625], ["O", "16f", 0.1446, 0.0034, 0.2946]], "relaxed_in": "r²SCAN", "starting_structure": "a calculated one from the Materials Project"}, "ground_state": {"method": "r²SCAN", "program": "our DFT code", "energy_above_hull_meV_per_atom": 24, "magnetic_order": "none"}, "notes_on_the_results": {"notes": ["Aligned by the mean electrostatic potential, HSE06's valence-band top lies 0.71 eV below r²SCAN's, and its conduction-band bottom 0.56 eV above r²SCAN's, whose gap is 3.14 eV with the supercell's settings. Unless it is said below, a deep level stays put while those edges move, so its depth changes by that edge's shift.", "The formation energies and levels are from single points in our DFT code with r²SCAN, at the same k-point, on the structures that VASP relaxed: the perfect cell's and the defect's at charges of +2, +1, 0, −1, −2 and −4. The elements' energies are our DFT code's too, as the chemical potentials are. The structures, the spins, the orbitals that decide which states count and the relaxation that follows a capture are VASP's. So are r²SCAN's own gap and band edges above, and the energy by which the perfect crystal traps a carrier, which therefore compares only roughly with the energies here.", "At a charge of +2, it has 4 O at 1.79 Å, where Y had 8 O at 2.35 to 2.38 Å (of which 4 O are now 2.69 to 2.83 Å away). At a charge of +1, with one unpaired electron and 81% of the atoms' spin on one V, it has 5 O at 1.83 to 2.24 Å, where Y had 8 O at 2.35 to 2.38 Å (of which 3 O are now 2.77 to 3.15 Å away), and lies 0.6 Å off the site. At a charge of 0, with two unpaired electrons and 90% of the atoms' spin on one V, it has 8 O at 1.99 to 2.54 Å, where Y had 8 O at 2.35 to 2.38 Å. At a charge of −1, with three unpaired electrons and 76% of the atoms' spin on one V, it has 6 O at 2.03 to 2.51 Å, where Y had 8 O at 2.35 to 2.38 Å (of which 2 O are now 2.89 Å away), and lies 0.4 Å off the site.", "At a charge of 0 the defect can capture a hole from the valence-band top, which frees 2.28 eV. The atoms then move, by 6.3 amu^½ Å in mass-weighted distance, and give 1.08 eV to phonons, so the emission peaks at 1.20 eV. Of that relaxation, 0.30 eV is the correction for the cell's size, mostly for the ions' polarisation beyond it. The motion and its forces are only those within the cell. By the forces that set off that motion, the phonons' mean energy is 52 meV, and so the Huang–Rhys factor is 21. That makes the band 0.56 eV wide at half its height in the cold, and 0.64 eV at 300 K. The two states' parabolas cross 0.33 eV up, which is the classical barrier to capture without light. Any error in HSE06's gap passes into these energies. Stiff modes rule the phonons' mean energy, and far softer ones the atoms' motion, so that Huang–Rhys factor can't be trusted. This isn't the light of a transition within V's own d or f shells, which wasn't calculated. The hole is taken from its band's edge, though by this method it first traps itself in this crystal, by 0.31 eV, which would lower the zero-phonon line by as much. In our tests in GaN, this method's emission peaks were 0.15 to 0.9 eV too low.", "These numbers aren't settled, and are only for information. With the Fermi level at the valence-band top, the formation energy came out at 21.12 eV at a charge of −4.", "With the Fermi level at the valence-band top, the formation energy is 10.46 eV at a charge of −2. By these runs that charge is never stable, and in a larger cell the defect may not keep it.", "O₂ is taken as no richer than at 1000 K and 1 bar, and all else is at 0 K. With the Fermi level less than 1.25 eV above the valence-band top its energy is below zero, so it would form until it had pushed the Fermi level back.", "The remaining notes are on the crystal's structure and ground state.", "The crystal lies 24 meV per atom above another structure of this formula, a measured one (COD 9009764) in space group I4_1/amd."]}, "run_times": {"this_property": ["Our DFT code, r²SCAN single point, 8 runs: from 4 s (12 atoms, 75 k-points) to 73 s (60 atoms, 1 k-point, spin-polarised) on 4 vCPUs (Intel Xeon), summing to 4.2 min.", "Our DFT code, HSE06 single point with band energies (12 atoms, 32 k-points, bands at 2 k-points): 19 s on 16 vCPUs (Intel Xeon).", "Our DFT code, r²SCAN single point with band energies (12 atoms, 128 k-points, bands at 4 k-points): 6 s on 4 vCPUs (AMD EPYC).", "Our DFT code, r²SCAN DFPT Γ-point phonons, permittivity and Born charges with their ground state (12 atoms, 75 k-points, further k-points of its own for the field's response): 27 s on 4 vCPUs (Intel Xeon 6975P-C).", "pydefect, finite-size charge corrections, 37 runs: 2 to 4 s each on 4 vCPUs (AMD EPYC), summing to 80 s.", "Its runs, timed or not, include those on the perfect crystal, and any on an element, but not those behind its hull of competing phases."]}}